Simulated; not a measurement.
{"formula": "Nb5Si3", "space_group": "P6_3/mcm", "property": "vacancy", "of": {"defect": "Nb vacancy", "site": ["Nb", "4d", "1/3", "2/3", 0], "charge": 0}, "method": {"name": "r²SCAN supercell, relaxed in a fixed cell", "program": "dft", "known_error": "In 25 pure metals the vacancy's energy was 0.3 eV from the measured one on average and up to 1.1 eV off; no alloy or metallic compound was checked, and of magnetic compounds only two oxides, whose O vacancies were 0.3 and 0.9 eV too high."}, "notes": ["It is in a supercell of 96 atoms that repeats every 10.5 Å.", "In the compound the chemical potential of Nb is at most its element's, and wherever it is lower, the vacancy costs less by as much.", "An element's sites are numbered in the order in which the structure lists them.", "The remaining notes are on the crystal's structure and ground state.", "A real form can lie above another if it is made at high pressure or temperature. DFT can also misrank two forms, as r²SCAN puts rutile above anatase, and hcp Co above bcc."], "structure": {"cell": {"a": 7.557, "c": 5.25}, "sites": [["Nb", "4d", "1/3", "2/3", 0], ["Nb", "6g", 0.2506, 0, 0.25], ["Si", "6g", 0.607, 0, 0.25]], "relaxed_in": "r²SCAN", "starting_structure": "a calculated one from the Materials Project"}, "values": {"formation_energy_with_its_atom_put_in_its_element_eV": 2.46, "the_same_with_no_atom_moved_eV": 2.97, "element_as": "bcc Nb (space group Im-3m)", "change_of_net_moment_muB": 0.0}, "ground_state": {"method": "r²SCAN", "program": "dft", "energy_above_hull_meV_per_atom": 107, "magnetic_order": "none"}, "notes_on_the_results": {"notes": ["Of the sites that DFT relaxed, the cheapest is Nb1. The energy with no atom moved is rough, since it adds the gain by relaxing as found on the relaxation's coarser k-points.", "Relaxing moves the nearest atoms: 2 Nb by 0.12 Å inwards; 6 Si by 0.12 Å inwards.", "The final run's finer k-points raised the vacancy's energy by 0.18 eV, which is included. A learned potential (PET-OMat) gave DFT its first guess, and found no other low minimum by pushing the atoms around this vacancy. A further site was relaxed only with that potential, which puts Nb2 higher, though it can misrank them.", "The remaining notes are on the crystal's structure and ground state.", "The crystal lies 107 meV per atom above another structure of this formula, a measured one (COD 1528784) in space group I4/mcm."]}, "run_times": {"this_property": ["The learned potential PET-OMat, relaxations of a supercell with a vacancy (95 atoms, 2 defect positions): 46 s on 16 vCPUs (AMD EPYC).", "r²SCAN relaxation in a fixed cell, 2 runs (12 k-points): 55 s (96 atoms, 6 steps) and 97 s (95 atoms, 11 steps) on 16 vCPUs (AMD EPYC).", "r²SCAN single point, 5 runs: from 11 s (16 atoms, 900 k-points) to 3.3 min (95 atoms, 150 k-points) on 16 vCPUs (AMD EPYC), summing to 6.2 min.", "r²SCAN single point (16 atoms, 72 k-points): 10 s on 4 vCPUs (AMD EPYC).", "Together these used 2.5 vCPU-hours.", "Its runs, timed or not, include those on the perfect crystal, but not any shared ones behind its element's energy."]}}